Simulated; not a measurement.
{"formula": "AgCd3Cl8", "space_group": "C2/m", "property": "electric field gradients and quadrupole couplings", "method": {"name": "r²SCAN+rVV10", "program": "dft", "known_error": "In our tests on 74 crystals, none a known magnet or with a U, 83 quadrupole couplings lay typically 10% from the measured ones, but small ones can be far off, and in four salts with nearly degenerate d orbitals Fe's Mössbauer splittings were mostly 1.6 to 3 times too large."}, "notes": ["The gradients are for atoms at rest. Vzz is the tensor's principal value of largest size. A coupling is the size of eQVzz/h, for the isotope's tabulated quadrupole moment Q (Stone, IAEA, INDC(NDS)-0833, 2021). A site's number counts its element's sites in the structure's order.", "The gradients are those of the magnetic state, whose order, uneven filling of the orbitals or slight distortion can give a site a gradient or an asymmetry that the structure's symmetry forbids. Where it makes a site's atoms differ, the largest is given. An NQR line leaves out the hyperfine field of that order, which would split it.", "The remaining notes are on the crystal's structure and ground state.", "Without a U, the gap in r²SCAN+rVV10 of a compound with moments on an open d shell can be several times too narrow.", "r²SCAN+rVV10 can choose the wrong magnetic order, or give one to a crystal that really has none."], "values": {"sites": {"Ag": {"Vzz_1e21_V_per_m2": 13.0, "asymmetry": 0.08}, "Cd1": {"Vzz_1e21_V_per_m2": 1.9, "asymmetry": 0.06}, "Cd2": {"Vzz_1e21_V_per_m2": 5.4, "asymmetry": 0.65}, "Cl1": {"Vzz_1e21_V_per_m2": 11.1, "asymmetry": 0.22, "Vzz_axis": "towards a neighbouring Ag", "isotope": "35Cl", "quadrupole_coupling_size_MHz": 22.0, "highest_NQR_line_MHz": 11.1}, "Cl2": {"Vzz_1e21_V_per_m2": -2.91, "asymmetry": 0.38, "Vzz_axis": "at 60° to its shortest bond (to Cd)", "isotope": "35Cl", "quadrupole_coupling_size_MHz": 5.74, "highest_NQR_line_MHz": 2.94}, "Cl3": {"Vzz_1e21_V_per_m2": -2.76, "asymmetry": 0.39, "Vzz_axis": "at 66° to its shortest bond (to Cd)", "isotope": "35Cl", "quadrupole_coupling_size_MHz": 5.46, "highest_NQR_line_MHz": 2.8}}}, "structure": {"cell": {"a": 12.183, "b": 7.75, "c": 7.354, "beta": 122.83}, "sites": [["Ag", "2a", 0, 0, 0], ["Cd", "2b", 0, 0.5, 0], ["Cd", "4f", 0.25, 0.25, 0.5], ["Cl", "4i", 0.2384, 0, 0.2337], ["Cl", "4i", 0.2435, 0, 0.7356], ["Cl", "8j", -0.0019, 0.2567, 0.2473]], "relaxed_in": "r²SCAN+rVV10", "starting_structure": "a calculated one from the Alexandria database"}, "ground_state": {"method": "r²SCAN+rVV10", "program": "dft", "energy_above_hull_meV_per_atom": 18, "magnetic_order": "antiferromagnetic"}, "notes_on_the_results": {"notes": ["By Löwdin's projections, Cl1's p orbital along the axis of Vzz holds 1.71 electrons, and the two across it 1.91 each on average; Cl2's p orbital along the axis of Vzz holds 1.90 electrons, and the two across it 1.87 each on average; Cl3's p orbital along the axis of Vzz holds 1.89 electrons, and the two across it 1.86 each on average. These counts move charge from anions to cations, so they compare only between sites with like neighbours, and to about 0.03 electron. In our tests an imbalance of under 0.2 electron followed the gradient poorly."]}, "run_times": {"this_property": ["r²SCAN+rVV10 single point with electric field gradients (24 atoms, 168 k-points, spin-polarised): 56 s on 16 vCPUs (AMD EPYC).", "r²SCAN+rVV10 single point (24 atoms, 168 k-points, spin-polarised): 85 s on 16 vCPUs (AMD EPYC).", "Together these used 38 vCPU-minutes."]}}